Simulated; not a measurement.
{"formula": "Ca2Cu4AlGe3", "space_group": "P-4m2", "property": "Bader charges", "method": {"name": "r²SCAN, with Bader's analysis of the density", "program": "our DFT code", "known_error": "In our tests on over 100 crystals, our DFT code's and VASP's mean charges of an element differed by 0.01 e in the median, and by about 0.3 e at most, in perchlorates, where our DFT code's match a calculation with all the electrons."}, "notes": ["Sites are numbered by element in the order of the structure's list, and are given only where an element's atoms differ by 0.05 e or more.", "A Bader charge is not an oxidation state: in a salt it's usually smaller, and in an alloy it also counts how the atoms share the space.", "Our own script averages the atoms' charges, and gives any maximum of the density on a bond between two like atoms of a non-metal or metalloid to those atoms.", "Electrons between the atoms, as in an electride, count as an atom's unless the density has a maximum there."], "structure": {"cell": {"a": 4.062, "c": 10.364}, "sites": [["Ca", "2g", 0, 0.5, 0.2417], ["Cu", "1a", 0, 0, 0], ["Cu", "1b", 0.5, 0.5, 0], ["Cu", "2g", 0, 0.5, 0.637], ["Al", "1c", 0.5, 0.5, 0.5], ["Ge", "1d", 0, 0, 0.5], ["Ge", "2g", 0, 0.5, 0.8693]], "relaxed_in": "r²SCAN", "starting_structure": "a calculated one from the Alexandria database"}, "values": {"mean_charges_e": {"Ca": 1.39, "Cu": -0.57, "Al": 1.33, "Ge": -0.61}, "charges_of_unlike_sites_e": {"Cu1": -0.17, "Cu2": -0.17, "Cu3": -0.98}, "mean_basin_volumes_Å3": {"Ca": 13.4, "Cu": 17.3, "Al": 10.9, "Ge": 21.3}}, "ground_state": {"method": "r²SCAN", "program": "our DFT code", "energy_above_hull_meV_per_atom": 43, "magnetic_order": "none"}, "run_times": {"this_property": ["Our DFT code, r²SCAN single point with Bader charges (10 atoms, 576 k-points): 1.8 min on 4 vCPUs (Intel Xeon)."]}}